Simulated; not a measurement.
{"formula": "ZnGa2GeN4", "space_group": "I-42m", "property": "point defect", "of": {"defect": "Sb on Ge's site"}, "method": {"name": "r²SCAN supercell at one k-point, searched from several starting structures in PBEsol, corrected for its size, and set against HSE06's band edges", "program": "VASP 6.6.1, with our DFT code for the band edges and the permittivity, and pydefect 0.10.1 for the correction", "known_error": "Twenty donors' levels were 0.15 eV from measured ones on average, but the seven deeper than 0.1 eV were 0.4 off and the worst 1.4; formation energies were 0.5 eV off for Schottky and Frenkel pairs, nearly all in halides, and a like calculation of neutral oxygen vacancies was 0.8 eV off."}, "notes": ["Charges from +1 to −1 were calculated, in a supercell of 80 atoms whose images lie 10.0 Å apart. There, at one mean-value k-point, away from Γ, VASP relaxed ten defect structures with PBEsol, and then, with r²SCAN, the best at each charge that the defect held. A relaxation stops, often at its first step in the second functional, once it is predicted to gain under 4 meV more in the first or 8 meV in the second, and that gain is counted. One that runs out of steps may have up to 50 meV left. The size correction (after Kumagai and Oba) uses a static permittivity of 9.9 to 10.1 by axis.", "The remaining notes are on the crystal's structure and ground state.", "The gap in r²SCAN is typically 20 to 30% too narrow, by our tests."], "caution": "Some of these results are doubtful; see the notes after them.", "values": {"host_band_gap_eV": 2.99, "stable_charges": [1, 0], "transition_levels": [{"charges": "+1/0", "above_valence_band_eV": 2.96, "below_conduction_band_eV": 0.03, "kind": "shallow donor"}], "formation_energy_with_fermi_level_at_valence_band_top_eV": {"+1": 0.48, "0": 3.45}, "formation_energy_with_fermi_level_in_mid_gap_eV": 1.98, "growth_for_these_energies": {"chemical_potentials_from_elements_at_0_K_eV": {"Sb": -0.15, "Ge": 0.0}, "in_equilibrium_with": ["the phases into which the crystal would decompose, in its place", "elemental Ge", "elemental Zn", "solid ZnGeN₂ from the Materials Project", "solid ZnSb₂ (structure by analogy)"]}}, "structure": {"cell": {"a": 4.524, "c": 8.867}, "sites": [["Zn", "2a", 0, 0, 0], ["Ga", "4d", 0, 0.5, 0.25], ["Ge", "2b", 0, 0, 0.5], ["N", "8i", 0.234, 0.234, 0.3748]], "relaxed_in": "r²SCAN", "starting_structure": "a calculated one from the Alexandria database"}, "ground_state": {"method": "r²SCAN", "program": "our DFT code", "energy_above_hull_meV_per_atom": 6, "magnetic_order": "none"}, "notes_on_the_results": {"notes": ["Aligned by the mean electrostatic potential, HSE06's valence-band top lies 0.61 eV below r²SCAN's, and its conduction-band bottom 0.28 eV above r²SCAN's, whose gap is 2.11 eV with the supercell's settings. Unless it is said below, a deep level stays put while those edges move, so its depth changes by that edge's shift.", "The level (+1/0) is shallow: no deeper state of its electron was found by a search that began in PBEsol, and a hydrogen-like model with a calculated band mass of 0.19 free-electron masses binds it by roughly 0.026 eV.", "At a charge of +1, it has 4 N at 1.98 Å, where Ge had 4 N at 1.86 Å.", "By these energies the crystal can't form from N₂ at 1000 K and 1 bar (−1.03 eV for N), so, of the growths that its competing phases allow, the one that needs the least of that gas is taken, whether or not it is the best. These energies put the crystal 6 meV per atom above its competing phases of other formulas, which is within the functional's error, so it is taken as level with them, which narrows the chemical potentials' range or fixes them.", "At a charge of −1 the extra electrons spread widely from each of the search's usual starting structures that settled in PBEsol, whose conduction band lies too low. So three distorted starting structures were relaxed again at a k-point where that band lies 1.04 eV higher. The lowest structure that kept those electrons localised was relaxed in r²SCAN at the usual k-point, and kept them there too.", "With the Fermi level at the valence-band top, the formation energy is 7.27 eV at a charge of −1. By these runs that charge is never stable, and in a larger cell the defect may not keep it.", "Only the nearest neighbours are listed, so longer bonds may be left out. HSE06 often makes so wide a gap too narrow, by a few tenths of an eV or, in the widest, by over 2 eV, so levels may lie further from one edge or both than is given, and one just inside the true gap may be missed. The edges' error also passes into the formation energies of charged states, and of those with a shallow or localised carrier."]}, "run_times": {"this_property": ["Our DFT code, r²SCAN single point (8 atoms, 5×5×5 k-mesh): 7 s on 4 vCPUs (AMD EPYC).", "Our DFT code, HSE06 single point (8 atoms, 5×5×5 k-mesh): 13 s on 16 vCPUs (AMD EPYC).", "Our DFT code, r²SCAN single point with band energies (8 atoms, 245 k-points, bands at 4 k-points): 8 s on 4 vCPUs (AMD EPYC).", "Our DFT code, r²SCAN DFPT Γ-point phonons, permittivity and Born charges with their ground state (8 atoms, 147 k-points, further k-points of its own for the field's response): 83 s on 4 vCPUs (Intel Xeon Platinum 8488C).", "pydefect, finite-size charge corrections, 13 runs: 2 to 4 s each on 4 vCPUs (Intel Xeon), summing to 32 s.", "Its runs, timed or not, include those on the perfect crystal, and any on an element, but not those behind its hull of competing phases."]}}